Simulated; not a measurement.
{"defect": "interstitial H", "place": "0.1 Å into the amorphous HfO₂ from interface 1, amorphous HfO₂ under amorphous SiO₂", "stack": "amorphous HfO₂ on amorphous SiO₂", "series": ["interstitial H in a stack of amorphous HfO₂ on amorphous SiO₂, by its depth at interface 1, amorphous HfO₂ under amorphous SiO₂"], "model": "The clean cell has 225 atoms and is 11.0 × 11.0 Å in the plane. It repeats 12 Å of amorphous HfO₂ and 12 Å of amorphous SiO₂, with no vacuum. The periodic stack has 12 Å of amorphous HfO₂ and 12 Å of amorphous SiO₂, with two abrupt interfaces and no hydrogen. Both glasses were melted and quenched together, with walls to keep their cations from mixing, on the learned potential NEP89, and then annealed on the learned potential PET-MAD, while a restraint kept the layers from polarising along the normal. This one was chosen from 12 that r²SCAN relaxed, by their energies, gaps, built-in fields and odd coordinations. r²SCAN aged it by keeping whichever of 441 local disturbances lowered it, and relaxed its atoms and its period at a fixed area. It is one model of many possible local structures.", "method": "Plane-wave PAW DFT in our DFT code, with waves that fade out about a cutoff of 510 eV and end at 561, the one k-point (¼, ¼, ¼) and 0.01 eV of Gaussian smearing. The meta-GGA r²SCAN and the screened hybrid HSE06 each relaxed all the atoms, at a fixed lattice. The learned potential PET-MAD, which knows no charge, relaxed 112 starts near this site and proposed 32 forms. Rough neutral single points, and then the relaxed states' orbitals, suggested which charges could be stable with the Fermi level between about -0.8 and 6.6 eV on HSE06's scale below. No charge past ±4 was tried, nor past ±2 in a cell that differs from the clean one only by an O atom or an added H. r²SCAN relaxed the likeliest forms, and some that were built by rule, with the charge +1, 0 or −1. In each charge that it held, it also relaxed any new form among the lowest two that another learned potential found from those forms and 32 or more distortions. That search had two rounds, whose starts and forms are counted together, repeats included. The second had more and other distortions, and handed up to twice as many forms to r²SCAN. HSE06 relaxed the lowest of them and further starts, with the charge +1, 0 or −1. Each charge's lowest state was then solved again, in every functional, with a free spin and a search for lower electronic states. A charge counts only if it stays at the defect. Its periodic images are removed by this study's own solution of Komsa and Pasquarello's model, with a Gaussian charge and a fitted dipole between layers of calculated permittivity, lined up at the far atoms. As a check, HSE06 relaxed each state again in a cell of twice the area, without that search. A layer's band edges are calculated apart, in the same functional on a k-mesh, and lined up by the potential at its inner atoms. They are the bulk material's, and lack a thin layer's confinement, though a monolayer's are those of the lone sheet. A crystal's have r²SCAN's shift from spin–orbit coupling, which nothing else has, and a glass's lie in the tails of its bands. No energy has vibrations or temperature.", "known_errors": "Against 10 measured levels of dangling bonds at Si and SiC under SiO₂, HSE06 was 0.58 eV off on average (28% of the gap). That failed our check, as it did no better between like cases than predicting no change. On Si its +1/0 levels were on average 0.31 eV too low (28%), and its 0/−1 levels 0.13 eV too high (12%). On SiC those of a C adatom over a second-layer C, which may not be the measured centre, were 2.01 eV too high (62%). Against 46 measured levels of main-group defects in bulk crystals, placed in the middle of such stacks' channels, HSE06 gave a value for 43, and was 0.13 eV off on average (7% of the gap). That missed our marks, but beat predicting no change between like cases. Against 24 measured levels of transition metals placed likewise, HSE06 was 0.18 eV off on average (13% of the gap). That passed our check. Against 9 measured levels in insulators, which are less surely assigned, HSE06 gave a value for 7, and was 0.54 eV off on average (8% of the insulator's calculated gap), mostly too low. That missed our marks, but beat predicting no change between like cases. Against 36 measured valence offsets at insulators, HSE06 was 0.73 eV off on average (36% of their size), mostly too low. That missed our marks, but beat predicting no change between like cases. HSE06's isotropic hyperfine couplings were a median of 22% from 9 measured ones. That missed our marks, but beat predicting no change between like cases. This stack's HSE06 barrier for holes from amorphous HfO₂ into amorphous SiO₂, as a mean over its interfaces, is 0.37 eV (36%) under the median of 2 laboratories' measurements. A 4×4 k-mesh moved r²SCAN's formation energies of seven defects by up to 0.03 eV (about 1%) in a stack on Si that is 12 Å wide, and a Si vacancy's by 0.18 eV (about 5%) in one of 11 Å. The search for forms had one round unless the method says two, and it can miss a lower one, above all in a glass. After one round, a harder search put some charge over 0.1 eV lower in r²SCAN in 18 of 70 random defects, by 0.55 eV on average (19% of those formation energies) and up to 1.3. After two, a third round did so in 8 of 50 others, by 0.47 eV on average (23% of those formation energies) and up to 1.0. A state with fewer than two unpaired electrons had our DFT code's light search for lower electronic states, and its standard one lowered none of 180 such states. In 139 defects, VASP's r²SCAN levels on the same structures differed by 0.02 eV on average (0.8% of the first layer's HSE06 gap).", "notes": ["In HSE06's charge −1 the stack has rebonded well beyond the defect, and an atom over 5 Å away has moved by over 1 Å. Its energy and levels include that rearrangement.", "In HSE06's charge 0 the H is no atom or hydride, but still a proton on an anion, and each electron beyond charge +1 lies on the stack's own atoms beside it.", "In HSE06's charge −1 the atoms that have moved or rebonded reach nearly or right across the cell, so that form may need its own periodic images. A cell of twice the area gave no check of it."], "conventions": "Edges, levels and orbitals count from each functional's own valence edge of amorphous HfO₂, where that layer comes nearest to the defect. A formation energy has the Fermi level there, and exchanges atoms with H₂ molecules. Atoms keep their numbers in the clean stack. The near atoms' places count from the defect's centre, with z across the layers. Each is at its periodic image nearest that, so a bond may cross the cell's edge. An IAO charge is an atom's charge in our DFT code's intrinsic atomic orbitals. A distortion includes any shift of whole layers against each other, which so small a cell can exaggerate.", "band_edges_eV": {"HSE06": {"amorphous HfO₂": {"valence": 0.0, "conduction": 5.55}, "amorphous SiO₂": {"valence": -0.83, "conduction": 6.64}}, "HISS": {"amorphous HfO₂": {"valence": 0.0, "conduction": 6.36}, "amorphous SiO₂": {"valence": -0.94, "conduction": 7.6}}, "TASK": {"amorphous HfO₂": {"valence": 0.0, "conduction": 5.32}, "amorphous SiO₂": {"valence": -0.85, "conduction": 7.65}}, "r²SCAN": {"amorphous HfO₂": {"valence": 0.0, "conduction": 4.44}, "amorphous SiO₂": {"valence": -0.75, "conduction": 5.61}}}, "lowest held charges as the Fermi level rises through the gap of amorphous HfO₂": {"HSE06": ["+1", "−1"], "HISS": ["+1", "−1"], "TASK": ["+1", "−1"], "r²SCAN": ["+1", "−1"]}, "charge_transition_levels": [{"charges": "+1/0", "eV": {"HSE06": 4.93, "HISS": 5.7, "TASK": 4.47, "r²SCAN": 4.12}, "against amorphous HfO₂": {"in the gap": ["HSE06", "HISS", "TASK", "r²SCAN"]}, "in_HSE06": {"both_charges_can_be_the_lowest": false, "mass_weighted_distortion_angstrom_root_u": 15.4, "note": "The two charges differ in their bonds, so the distortion and any relaxation energy include that rebonding, which may have a barrier.", "from the edges of amorphous HfO₂, eV": {"over_valence": 4.93, "under_conduction": 0.62}, "from the edges of amorphous SiO₂, eV": {"over_valence": 5.77, "under_conduction": 1.7}, "at the fixed atoms of charge 0": {"vertical_level_eV": 3.27, "relaxation_energy_eV": 1.67}, "eV in a cell of twice the area": 4.84}}, {"charges": "+1/−1", "eV": {"HSE06": 3.54, "HISS": 4.14, "TASK": 2.91, "r²SCAN": 2.68}, "against amorphous HfO₂": {"in the gap": ["HSE06", "HISS", "TASK", "r²SCAN"]}, "in_HSE06": {"both_charges_can_be_the_lowest": true, "mass_weighted_distortion_angstrom_root_u": 16.3, "note": "The two charges differ in their bonds, so the distortion and any relaxation energy include that rebonding, which may have a barrier.", "from the edges of amorphous HfO₂, eV": {"over_valence": 3.54, "under_conduction": 2.01}, "from the edges of amorphous SiO₂, eV": {"over_valence": 4.38, "under_conduction": 3.1}}}, {"charges": "0/−1", "eV": {"HSE06": 2.15, "HISS": 2.57, "TASK": 1.35, "r²SCAN": 1.23}, "against amorphous HfO₂": {"in the gap": ["HSE06", "HISS", "TASK", "r²SCAN"]}, "in_HSE06": {"both_charges_can_be_the_lowest": false, "mass_weighted_distortion_angstrom_root_u": 22.9, "note": "The two charges differ in their bonds, so the distortion and any relaxation energy include that rebonding, which may have a barrier.", "from the edges of amorphous HfO₂, eV": {"over_valence": 2.15, "under_conduction": 3.4}, "from the edges of amorphous SiO₂, eV": {"over_valence": 2.98, "under_conduction": 4.49}}}], "U = E(q+1) + E(q−1) − 2E(q), in eV, by q": {"0": {"HSE06": -2.78, "HISS": -3.14, "TASK": -3.12, "r²SCAN": -2.89}}, "charge_states": [{"charge": "+1", "formation_energy_eV": {"HSE06": -2.78, "HISS": -3.34, "r²SCAN": -1.92}, "in_HSE06": {"net_spin_moment_mu_B": 0, "atoms": [{"atom": "H226", "bonds_angstrom": {"O46": 1.002}, "iao_charge": 0.39}, {"atom": "Hf9", "bonds_angstrom": {"O160": 2.017, "O184": 2.043, "O56": 2.05, "O163": 2.129, "O113": 2.159, "O100": 2.667}, "iao_charge": 1.62, "iao_charge_in_the_clean_stack": 1.58}, {"atom": "O204", "bonds_angstrom": {"Hf12": 2.06, "Hf13": 2.066, "Hf11": 2.16}, "bond_angles_degrees": [91.3, 129.7, 135.5], "iao_charge": -0.77, "iao_charge_in_the_clean_stack": -0.78}, {"atom": "Hf11", "bonds_angstrom": {"O181": 1.998, "O84": 2.032, "O163": 2.125, "O194": 2.138, "O204": 2.16, "O65": 2.207}, "iao_charge": 1.6, "iao_charge_in_the_clean_stack": 1.6}, {"atom": "O69", "bonds_angstrom": {"Hf20": 2.071, "Hf34": 2.11, "Hf8": 2.142}, "bond_angles_degrees": [98.7, 103.2, 117.3], "iao_charge": -0.78, "iao_charge_in_the_clean_stack": -0.83}, {"atom": "Hf20", "bonds_angstrom": {"O69": 2.071, "O106": 2.074, "O195": 2.107, "O91": 2.122, "O222": 2.126, "O109": 2.128}, "iao_charge": 1.55, "iao_charge_in_the_clean_stack": 1.57}, {"atom": "O50", "bonds_angstrom": {"Hf40": 1.965, "Hf34": 2.082, "Hf14": 2.3}, "bond_angles_degrees": [90.9, 108.7, 156.9], "iao_charge": -0.76, "iao_charge_in_the_clean_stack": -0.78}, {"atom": "Hf28", "bonds_angstrom": {"O75": 2.015, "O115": 2.02, "O216": 2.03, "O183": 2.045, "O92": 2.118, "O212": 2.34}, "iao_charge": 1.59, "iao_charge_in_the_clean_stack": 1.59}], "new_bonds_angstrom": {"Hf9–O100": 2.67, "Hf14–O50": 2.3, "Hf39–O105": 2.33, "O46–H226": 1.0}, "broken_bonds_angstrom": {"Hf9–O204": 2.96, "Hf11–O69": 3.2, "Hf20–O50": 3.09, "Hf28–O89": 3.16}, "largest_move_of_a_host_atom_angstrom": {"within 5 Å": 0.68, "beyond": 0.44}, "included_correction_for_periodic_images_eV": 0.09, "near_atoms_angstrom": {"H226": [-1.31, -0.05, 0.87], "O180": [0.63, 1.27, -0.84], "O46": [-1.03, -1.0, 1.01], "Si153": [-0.27, 2.25, 0.09], "O164": [-1.54, 1.52, 0.85], "O50": [-1.12, -0.96, -2.06], "O95": [0.94, 0.21, 2.41], "Si125": [-0.1, -1.03, 2.4], "Hf34": [0.37, 0.29, -2.8], "O83": [2.72, 1.03, 0.79], "O58": [0.71, 2.6, 1.37], "Hf40": [-2.02, -2.13, -0.77], "Si134": [1.74, 1.56, 2.02], "O98": [-1.3, 1.55, -2.54], "O193": [2.43, 0.46, -2.36], "O49": [0.53, -2.52, 2.48], "O222": [-0.43, -3.35, -1.19], "O191": [-0.56, 3.56, -0.78], "O91": [2.5, -2.61, -2.0], "O69": [1.18, -1.4, -3.77], "Hf14": [-2.73, 0.22, -3.23], "Hf20": [0.73, -3.26, -2.97], "Hf8": [3.24, -1.13, -3.25], "O109": [-1.01, -3.41, -4.2], "O195": [1.57, -4.98, -2.1], "O100": [5.26, -0.55, -3.15], "O163": [3.45, -0.5, -5.2], "O160": [-3.9, 0.91, -4.94], "O106": [1.52, -4.26, -4.61], "O84": [0.07, -0.81, -6.54], "O181": [1.7, 1.11, -6.79], "Hf11": [2.09, -0.85, -6.8], "Hf9": [5.42, 0.12, -5.72], "O194": [3.1, -2.73, -6.89], "O56": [-5.33, -1.88, -6.11], "O184": [4.87, 1.81, -6.72], "O113": [-4.55, -0.06, -7.61], "O204": [3.78, -0.53, -8.1], "O65": [1.42, -1.74, -8.7], "Hf12": [3.37, -2.25, -9.14], "Hf13": [4.92, 1.11, -8.66], "O92": [-4.24, 1.91, -9.19], "O212": [4.58, 1.5, -10.73], "O183": [4.69, 3.99, -10.17], "O115": [-2.92, 4.06, -10.82], "Hf28": [-4.66, 3.04, -10.93], "O216": [-3.66, 1.44, -11.68], "O75": [-5.04, 3.77, 11.6]}}, "change of HSE06's formation energy in a cell of twice the area, eV": 0.1, "higher_forms_without_the_electronic_search": {"HSE06": [{"eV_higher": 0.07, "net_spin_moment_mu_B": 0, "new_bonds_angstrom": {"O46–H226": 1.01}, "broken_bonds_angstrom": {"Hf28–O89": 2.87}}], "r²SCAN": [{"eV_higher": 0.06, "net_spin_moment_mu_B": 0, "new_bonds_angstrom": {"O46–H226": 1.01}}, {"eV_higher": 0.31, "net_spin_moment_mu_B": 0, "new_bonds_angstrom": {"O180–H226": 0.97}}, {"eV_higher": 0.73, "net_spin_moment_mu_B": 0, "new_bonds_angstrom": {"O95–H226": 1.07}}, {"eV_higher": 1.47, "net_spin_moment_mu_B": 0, "new_bonds_angstrom": {"O51–Si134": 1.8, "O83–H226": 0.97}, "broken_bonds_angstrom": {"O83–Si134": 2.86}}]}}, {"charge": "0", "formation_energy_eV": {"HSE06": 2.15, "HISS": 2.37, "r²SCAN": 2.2}, "in_HSE06": {"net_spin_moment_mu_B": 1, "atoms": [{"atom": "H226", "bonds_angstrom": {"O180": 0.995}, "iao_charge": 0.38}, {"atom": "Hf34", "bonds_angstrom": {"O119": 2.017, "O50": 2.047, "O98": 2.066, "O193": 2.092, "O69": 2.263, "O180": 2.455, "O86": 2.458}, "iao_charge": 1.32, "iao_charge_in_the_clean_stack": 1.5}, {"atom": "Hf6", "bonds_angstrom": {"O107": 2.103, "O119": 2.111, "O98": 2.144, "O77": 2.201, "O171": 2.212, "O80": 2.228, "O191": 2.321}, "iao_charge": 1.44, "iao_charge_in_the_clean_stack": 1.6}, {"atom": "Hf23", "bonds_angstrom": {"O161": 1.954, "O77": 1.972, "O47": 2.01, "O193": 2.082, "O83": 2.388}, "iao_charge": 1.56, "iao_charge_in_the_clean_stack": 1.61}, {"atom": "O180", "bonds_angstrom": {"H226": 0.995, "Si153": 1.662, "Hf34": 2.455}, "bond_angles_degrees": [108.9, 110.7, 129.7], "iao_charge": -0.8, "iao_charge_in_the_clean_stack": -0.85}], "new_bonds_angstrom": {"O44–Si136": 2.04, "O180–H226": 1.0}, "broken_bonds_angstrom": {"Hf23–O180": 2.84}, "largest_move_of_a_host_atom_angstrom": {"within 5 Å": 0.67, "beyond": 0.68}, "hirshfeld_spins": {"Hf34": 0.3, "Hf6": 0.28, "Hf23": 0.12}, "hyperfine_couplings_MHz": [{"atom": "Hf34", "isotope": "Hf-177", "isotropic": 35.0, "principal_values": [21.9, 27.6, 55.3]}, {"atom": "O180", "isotope": "O-17", "isotropic": -26.4, "principal_values": [-29.4, -25.1, -24.9]}, {"atom": "Hf6", "isotope": "Hf-177", "isotropic": -11.2, "principal_values": [-20.9, -16.6, 3.9]}, {"atom": "H226", "isotope": "H-1", "isotropic": 15.5, "principal_values": [13.2, 14.2, 19.0]}], "localised_orbitals": [{"eV": 3.66, "spin": "up", "filling": 1.0, "share_on_the_near_atoms": 0.44, "largest_shares": {"Hf34": 0.24, "Hf6": 0.22, "Hf23": 0.08, "O77": 0.07}}], "included_correction_for_periodic_images_eV": 0.0, "near_atoms_angstrom": {"H226": [0.0, 0.0, 0.0], "O180": [0.26, 0.81, -0.51], "O46": [-0.84, -1.12, 0.85], "Si153": [-0.35, 2.18, 0.21], "Si125": [-0.09, -1.1, 2.29], "O95": [0.99, 0.12, 2.41], "O50": [-0.59, -1.4, -2.2], "O164": [-1.77, 1.92, 0.89], "Hf40": [-1.84, -2.06, -0.7], "Hf34": [0.41, 0.24, -2.89], "O58": [0.72, 2.5, 1.4], "O83": [2.75, 0.98, 0.78], "Si134": [1.78, 1.48, 2.03], "O98": [-1.3, 1.34, -2.53], "O193": [2.38, 0.4, -2.22], "O191": [-0.24, 3.34, -0.89], "O49": [0.56, -2.58, 2.49], "Hf23": [2.6, 2.23, -1.25], "Hf6": [-0.27, 3.1, -3.2], "O69": [1.43, -1.37, -4.11], "O161": [2.83, 3.66, 0.06], "O77": [1.85, 3.38, -2.67], "O119": [0.68, 1.61, -4.35], "O86": [-1.24, -0.14, -4.67], "O47": [4.58, 2.15, -1.55], "O171": [-1.66, 2.55, -4.83], "O80": [-1.12, 5.06, -2.57], "O107": [0.46, 4.46, -4.62]}}, "change of HSE06's formation energy in a cell of twice the area, eV": 0.0, "higher_forms_without_the_electronic_search": {"HSE06": [{"eV_higher": 0.24, "net_spin_moment_mu_B": 1}], "r²SCAN": [{"eV_higher": 0.08, "net_spin_moment_mu_B": 1}]}}, {"charge": "−1", "formation_energy_eV": {"HSE06": 4.3, "HISS": 4.93, "r²SCAN": 3.44}, "in_HSE06": {"net_spin_moment_mu_B": 0, "atoms": [{"atom": "H226", "bonds_angstrom": {"Si131": 1.458}, "iao_charge": -0.17}, {"atom": "Hf5", "bonds_angstrom": {"O218": 2.047, "O183": 2.127, "O63": 2.13, "O213": 2.183, "O212": 2.199, "O54": 2.208, "O214": 2.393}, "iao_charge": 1.61, "iao_charge_in_the_clean_stack": 1.62}, {"atom": "O170", "bonds_angstrom": {"Si138": 1.611, "Hf21": 1.99}, "bond_angles_degrees": [145.7], "iao_charge": -0.86, "iao_charge_in_the_clean_stack": -0.86}, {"atom": "Hf9", "bonds_angstrom": {"O56": 2.052, "O160": 2.075, "O184": 2.092, "O100": 2.132, "O163": 2.166, "O113": 2.329}, "iao_charge": 1.62, "iao_charge_in_the_clean_stack": 1.58}, {"atom": "O204", "bonds_angstrom": {"Hf12": 2.046, "Hf13": 2.05, "Hf11": 2.165}, "bond_angles_degrees": [91.5, 132.4, 134.4], "iao_charge": -0.77, "iao_charge_in_the_clean_stack": -0.78}, {"atom": "Hf11", "bonds_angstrom": {"O181": 1.991, "O84": 2.022, "O163": 2.06, "O194": 2.149, "O204": 2.165, "O65": 2.273}, "iao_charge": 1.58, "iao_charge_in_the_clean_stack": 1.6}, {"atom": "O69", "bonds_angstrom": {"Hf20": 2.045, "Hf34": 2.077, "Hf8": 2.213}, "bond_angles_degrees": [100.6, 104.0, 121.8], "iao_charge": -0.79, "iao_charge_in_the_clean_stack": -0.83}, {"atom": "Hf17", "bonds_angstrom": {"O194": 1.968, "O219": 2.016, "O220": 2.02, "O56": 2.044, "O211": 2.101}, "iao_charge": 1.55, "iao_charge_in_the_clean_stack": 1.56}], "new_bonds_angstrom": {"Hf8–O71": 2.41, "Hf9–O100": 2.13, "Hf14–O50": 2.19, "Hf19–O76": 2.01, "Hf39–O105": 2.3, "Hf40–O209": 2.17, "Si131–H226": 1.46}, "broken_bonds_angstrom": {"Hf5–O170": 2.89, "Hf9–O204": 3.17, "Hf11–O69": 3.35, "Hf17–O78": 2.88, "Hf20–O50": 3.27, "Hf28–O89": 3.19, "Hf35–O43": 3.21, "O76–Si131": 3.01}, "largest_move_of_a_host_atom_angstrom": {"within 5 Å": 1.39, "beyond": 1.16}, "included_correction_for_periodic_images_eV": 0.04, "near_atoms_angstrom": {"O180": [0.6, 1.32, -0.92], "O46": [-0.96, -1.17, 0.95], "H226": [1.79, -1.28, -0.13], "Si153": [-0.19, 2.32, 0.09], "O164": [-1.5, 1.75, 0.82], "Si125": [-0.06, -1.07, 2.26], "O95": [1.13, 0.07, 2.25], "O50": [-1.31, -0.8, -2.03], "Hf34": [0.27, 0.34, -2.8], "Hf40": [-2.18, -1.75, -0.52], "O58": [0.86, 2.52, 1.33], "O83": [2.82, 0.92, 0.55], "Si134": [1.92, 1.43, 1.86], "Si131": [3.07, -0.72, 0.29], "O98": [-1.39, 1.67, -2.6], "O193": [2.35, 0.56, -2.43], "O49": [0.56, -2.55, 2.48], "O191": [-0.43, 3.65, -0.78], "O69": [1.11, -1.38, -3.63], "Hf20": [0.7, -3.24, -2.88], "Hf8": [3.25, -1.06, -3.13], "O163": [3.33, -0.52, -5.18], "O100": [5.24, -0.41, -3.44], "O160": [-3.89, 1.08, -4.88], "O220": [4.35, -2.82, -3.76], "O84": [0.06, -0.77, -6.5], "O181": [1.68, 1.17, -6.8], "Hf11": [2.06, -0.78, -6.78], "Hf9": [5.37, 0.13, -5.5], "Hf17": [4.37, -3.41, -5.69], "O194": [3.04, -2.69, -6.95], "O219": [3.92, -5.23, -4.95], "O56": [-5.41, -1.82, -6.1], "O184": [4.8, 1.8, -6.61], "O113": [-4.55, -0.01, -7.56], "O204": [3.72, -0.48, -8.14], "O65": [1.36, -1.7, -8.74], "O218": [3.19, 2.14, -8.76], "Hf13": [4.9, 1.15, -8.53], "Hf12": [3.3, -2.21, -9.13], "O211": [5.5, -4.68, -6.93], "O63": [1.4, 3.69, -9.27], "O214": [1.74, 0.91, -10.91], "Si138": [1.63, 2.61, 10.85], "Hf5": [2.9, 2.98, -10.61], "O212": [4.55, 1.54, -10.7], "O183": [4.68, 4.05, -10.15], "O213": [2.97, 2.25, 11.7], "O170": [0.66, 3.28, 11.95], "Hf21": [-1.22, 3.59, -11.87], "O54": [2.62, 5.07, -11.28]}}, "higher_forms_without_the_electronic_search": {"r²SCAN": [{"eV_higher": 0.05, "net_spin_moment_mu_B": 0, "new_bonds_angstrom": {"Hf6–O79": 2.7, "Hf10–O72": 2.33, "Hf10–H226": 1.8, "Hf23–O215": 2.08, "Hf24–O77": 2.68, "Hf36–O179": 2.13}, "broken_bonds_angstrom": {"Hf10–O215": 3.92, "Hf10–O220": 3.33, "Hf35–O43": 3.0, "Hf36–O162": 3.28}}, {"eV_higher": 0.09, "net_spin_moment_mu_B": 0, "new_bonds_angstrom": {"Hf14–O50": 2.14, "Hf20–H226": 1.93, "Hf34–H226": 1.91}, "broken_bonds_angstrom": {"Hf10–O220": 2.96, "Hf20–O50": 3.1}}, {"eV_higher": 0.61, "net_spin_moment_mu_B": 0, "new_bonds_angstrom": {"Hf34–H226": 2.03, "Hf40–H226": 1.87}, "broken_bonds_angstrom": {"Hf34–O86": 3.21, "Hf40–O207": 2.91}}, {"eV_higher": 0.93, "net_spin_moment_mu_B": 0, "new_bonds_angstrom": {"O44–Si136": 1.94, "Si153–H226": 1.47}}, {"eV_higher": 0.99, "net_spin_moment_mu_B": 0, "new_bonds_angstrom": {"Hf8–O71": 2.3, "Hf9–O100": 2.1, "Hf14–O50": 2.19, "Hf19–O76": 2.0, "Hf20–O80": 2.69, "Hf39–O105": 2.3, "Hf40–O209": 2.14, "O91–Si131": 1.69, "Si131–H226": 1.45}, "broken_bonds_angstrom": {"Hf5–O170": 2.84, "Hf9–O204": 3.17, "Hf11–O69": 3.55, "Hf17–O78": 2.88, "Hf19–O100": 2.9, "Hf20–O50": 3.23, "Hf28–O89": 3.21, "Hf35–O43": 3.24, "O76–Si131": 3.76, "O83–Si131": 2.57}}, {"eV_higher": 1.32, "net_spin_moment_mu_B": 0, "new_bonds_angstrom": {"Si125–H226": 1.51}}, {"eV_higher": 2.14, "net_spin_moment_mu_B": 0, "new_bonds_angstrom": {"Hf1–O161": 2.79, "Hf23–H226": 1.84, "Si134–H226": 1.64}}, {"eV_higher": 2.72, "net_spin_moment_mu_B": 0, "new_bonds_angstrom": {"Hf23–O191": 2.79, "O44–Si136": 2.02, "O180–H226": 1.0}}]}}], "agreement_of_the_functionals": {"formation_energies_of_one_sign": "3 of 3"}, "run_times": ["r²SCAN relaxation in our DFT code (225 atoms): 109 s on 16 vCPUs (AMD EPYC).", "search of the defect's forms with the learned potential PET-MAD, 2 runs (226 atoms): 536 to 673 s each on 16 vCPUs (AMD EPYC).", "r²SCAN single point with a search for lower states in our DFT code (225 atoms): 203 s on 16 vCPUs (AMD EPYC).", "r²SCAN rough single points on the proposed forms in our DFT code, 8 runs (226 atoms): 140 to 427 s each on 16 vCPUs (AMD EPYC, AMD EPYC 9755, Intel Xeon, Intel Xeon 6975P-C).", "r²SCAN relaxation in our DFT code, 26 runs (225 to 226 atoms): 13 to 36 s each on one H100.", "relaxations with a learned potential, and not DFT, 6 runs (226 atoms): 8 to 21 s each on one shared H100.", "r²SCAN single point with a search for lower states in our DFT code, 4 runs (226 atoms): 15 to 16 s each on one H100.", "HSE06 relaxation in our DFT code (225 atoms): 633 s on 16 vCPUs (AMD EPYC).", "HSE06 single point with a search for lower states in our DFT code (225 atoms): 48 s on one H200.", "HSE06 relaxation in our DFT code, 10 runs (226 to 451 atoms): 20 to 192 s each on one H100.", "HSE06 single point with a search for lower states in our DFT code, 4 runs (226 atoms): 48 to 49 s each on one H100.", "HISS single point with a search for lower states in our DFT code, 3 runs (226 atoms): 61 to 66 s each on one H100.", "HISS single point with a search for lower states in our DFT code (225 atoms): 75 s on one H200.", "TASK single point with a search for lower states in our DFT code, 3 runs (226 atoms): 15 to 16 s each on one H100.", "TASK single point with a search for lower states in our DFT code (225 atoms): 191 s on 16 vCPUs (AMD EPYC)."]}